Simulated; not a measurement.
{"formula": "PdCrF6", "space_group": "R-3", "property": "magnetic ground state among collinear orders", "method": {"name": "r²SCAN+U (U = 1 eV on Cr)", "program": "dft", "known_error": "On oxides and halides with a U in our tests, it told rightly whether a magnet has a net moment or is an antiferromagnet in 158 of 184, missed measured ordered moments by 0.3 μB on average, and gave an order to 10 of 11 that really have none. Its competing phases and elements may have used any of our builds. Put on one zero, their energies agreed within 0.13 meV per atom in nine of ten, but about one magnetic run in fifty ended in another state."}, "notes": ["The moments are spins alone, and a site's is that within a sphere whose radius is about 0.4 of its atom's shortest bond."], "caution": "Some of these results are doubtful; see the notes after them.", "values": {"magnetic_order": "antiferromagnetic", "kind_of_order_is_decided_in_this_method": false, "net_moment_μB_per_formula_unit": 0.0, "site_moments_μB": {"Pd": [0.63, -0.63], "Cr": [2.28, -2.28], "F": [0.08, -0.08, 0.0]}, "list_of_orders": [{"order": "parallel spins (0.9 μB on Pd)", "energy_meV_per_magnetic_atom": 0}, {"order": "spins opposed in 1/3 of the Cr–Pd pairs at 3.65 Å and 2/3 of the Pd–Pd pairs at 4.93 Å (0.9 μB on Pd)", "energy_meV_per_magnetic_atom": 3.5}, {"order": "the ground state's order (spins opposed in 2/3 of the Cr–Pd pairs at 3.65 Å and 2/3 of the Pd–Pd pairs at 4.93 Å)", "energy_meV_per_magnetic_atom": 4.9}, {"order": "spins opposed in all of the Cr–Pd pairs at 3.65 Å and none of the Pd–Pd pairs at 4.93 Å", "energy_meV_per_magnetic_atom": 36}]}, "structure": {"cell": {"a": 4.924, "c": 13.676}, "sites": [["Pd", "3a", 0, 0, 0], ["Cr", "3b", 0, 0, 0.5], ["F", "18f", 0.0211, 0.348, 0.0863]], "relaxed_in": "r²SCAN+U (U = 1 eV on Cr)", "starting_structure": "a calculated one from the Open Quantum Materials Database"}, "ground_state": {"method": "r²SCAN+U", "program": "dft", "energy_above_hull_meV_per_atom": 42}, "notes_on_the_results": {"notes": ["By their coarse meshes of k-points, the list's energies can be several meV off.", "The magnetic order is undecided, since the states that were compared may fill their orbitals differently. The values are for the one that ends lowest. Spins are opposed in 2/3 of the Cr–Pd pairs at 3.64 Å and in 2/3 of the Cr–Cr pairs at 4.92 Å. The spins form alternating (110) layers, 2.5 Å apart.", "This is the lowest state found from 16 collinear starts. The list's distances and energies, per Pd or Cr atom, are from rougher runs with fewer k-points, on the structure to which parallel spins first relaxed. With the two compared states relaxed and with the full k-points, this state lies 30 meV per Pd or Cr atom below parallel spins. Started afresh on this state's own structure, with no atom moved, parallel spins lie 34 meV per Pd or Cr atom above it. The list leaves out further states, from +8.1 up.", "The starting structure's symmetry leaves electrons in a partly filled degenerate level, which this order's lower symmetry splits. Parallel spins weren't found with it split alike, so the difference between the two isn't a coupling of spins alone.", "In its magnetic order, a distortion strains the crystal by up to 2.7% and shifts atoms by up to 0.07 Å, which is averaged out in the structure that is given. Before that averaging, Pd has 6 F (2 at 1.96, 2 at 1.99 and 2 at 2.17 Å); Cr has 6 F (2 at 1.87 and 4 at 1.92 Å).", "The crystal has moments on Pd, which has no U, and in our tests on such compounds the gap in r²SCAN+U was typically a third of HSE06's."]}}